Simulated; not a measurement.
{"property": "capture of carriers at a defect's level", "host": "bixbyite Y₂O₃", "formula": "Y2O3", "space_group": "Ia-3", "defect": "Zn on a site of Y", "symbol": "Zn_Y", "level": "(+2/+1)", "lies_on": "site 2 of Y's 2 kinds (6 O at a mean 2.28 Å in the crystal)", "method": "Every value is calculated by DFT, and not measured, in our plane-wave PAW DFT code. Each is under its method's name: the screened hybrid HSE06; DD-r²SCAN, which is r²SCAN with a share of 1/ε∞ = 0.267 of unscreened exact exchange; the middle-range hybrid HISS; or plain r²SCAN, whose gap is too narrow. The cell has 160 sites, on r²SCAN's lattice, with one mean-value k-point and smooth cutoffs centred on 510 eV (HSE06 and HISS) and 540 eV (DD-r²SCAN and r²SCAN). Each charge's start came from a search of many sites, shapes and spins in r²SCAN and HSE06, on an earlier build. HSE06 relaxed those starts. To find two states that a downhill path joins, one charge's structure is then given the other charge and relaxed. Each method relaxed both states at those spins, and followed each along the line through the minima, with closed shells kept unpolarised. Lower electronic states were searched for at both minima's structures, and not at the other points. The points take a looser SCF tolerance than the default, which moved a test's energy by under 0.2 meV. Where the carrier leaves its orbital on the defect, the difference of the two curves is extended as a straight line. Levels have Kumagai and Oba's correction (Phys. Rev. B 89, 195205), and count from that method's own band edges. The ions beyond the cell are added, as a second vibration that a point charge displaces, to the relaxation energies, Huang–Rhys factors, light, barriers and cross-sections. Cross-sections follow Alkauskas, Yan and Van de Walle (Phys. Rev. B 90, 075202), on each method's anharmonic curves. All take HSE06's electron–phonon coupling with the bands within 26 meV of the edge, uncorrected for the cell's charge, and a point charge's Sommerfeld factor at HSE06's harmonic mean mass. That analysis is by our own code. There is no spin–orbit coupling, dispersion term, vibrational entropy or narrowing of the gap by vibrations.", "lab_check": {"result": "This kind missed most of the marks that were set before it was compared with measurements. Only its levels passed. The figures are HSE06's, mostly for Si, Ge and GaN, and no gate oxide or silicon nitride was checked.", "levels": "Passed in HSE06 and DD-r²SCAN, and missed in the other two. 55 of 57 were found, and missed by 0.13 eV on average (10% of the gap), and by up to 0.67. DD-r²SCAN's missed by 0.13, HISS's by 0.18 and r²SCAN's by 0.28. Differences within a host missed by 0.14 eV, which is 90% of their mean size, though those over 0.2 eV had the right sign in 93% of pairs. The only three in oxides (Ga₂O₃ and ZnO) were all about 0.4 eV too shallow (34 to 71% of their depth). HSE06's gaps of GaN and AlN are 8% too narrow, and the other hybrids' 5 to 16% too wide. Oxides' gaps may be further off.", "relaxation_energies": "Missed. 20 were too large by 0.17 eV on average (53% of the measured mean), as an offset and not a factor, and the other hybrids' were larger still. In GaN about 0.07 eV of that comes from how the measured ones are defined. Changes within a host were good to 28%, and those over 0.1 eV had the right sign in 96% of pairs. Ten phonon energies were 37% too low, largely as they leave out the ions beyond the cell.", "light": "Missed. All 16 energies were too low, by 0.45 eV on average (17%; DD-r²SCAN's missed by 12% and HISS's by 11%) and by up to 1.3 in ZnO, though changes over 0.2 eV within a host all had the right sign. Ten widths in GaN were within 11% on average, but their order was unreliable.", "cross_sections": "Missed badly. 30 of 44 got a value. The 16 that release under three times their relaxation energy were off by a median factor of 10, and by up to 10⁵. The other 14 were off by a median factor of about 6,000, and by up to 10¹⁰ or more, nearly all too low, as were all 7 at attractive centres.", "barriers": "Missed. The cross-sections' own had a value for only 11, which missed by 0.02 eV on average, or as much as their size. Of the 16 classical barriers on the curves, 8 were under 0.1 eV, and the rest were 0.12 to 2.3 eV. So a high barrier or a small cross-section here doesn't show that the real capture is slow."}, "known_error": "A random sample, of 69 levels of 25 defects, was repeated in HSE06 in a cell about twice as large, at one k-point. In gaps over 2 eV the levels moved by 0.3% of the gap on average, the relaxation energies by 1.5% of their mean and the barriers by 5% of theirs. In narrower gaps those were 1.3%, 7% and 27%, the last mostly in a few cases. Cross-sections typically moved under twofold, but at worst by over 10⁵ (in Ge). By the later, fuller set of those repeats, about one in nine distances between the minima, and one in seven Huang–Rhys factors, moved by 10% or more. Searching 26 crossings in all coordinates changed their barriers by about 20% of their mean, and lowered 5 by over 0.1 eV. In a small cell, VASP's HSE06 repeated 172 sums of the two relaxation energies to 0.3% of their mean in the wider gaps, and to 0.5% in the narrower. In one more it ended in another electronic state, and was 55% higher. A barrier that rests on an extended curve is rough. Searching 61 defects again, with three times the random moves, found a lower state at 7 of their 183 stable charges (4%).", "definitions": "Q is the mass-weighted distance along the straight line from the higher charge's minimum (x = 0) to the lower's (x = 1). A charge's relaxation energy is its energy at the other's structure above its own minimum. Its phonon energy is from the cell's curvature along Q about that minimum, and its Huang–Rhys factor counts the phonons in its relaxation. A barrier on the curves is the least classical energy at which the two states meet, with the carrier at its band's edge. Tunnelling or a crossing off the line can make a real activation energy far lower, and a repulsive centre's field adds to it. Marcus's is (released − λ)²/4λ, for the mean relaxation energy λ, where the two are within twofold. A capture is inverted if it releases more than the final charge's relaxation energy. Light's energies are vertical ones, between the level and that band's edge. They're given where they lie in the gap and both charges keep the carrier on the defect, and don't show that it glows. A width is at half height, for a Gaussian. It takes one vibration along the line for all those in the cell, and so is narrower than they would give wherever soft and stiff ones both take part. A cross-section is for direct capture by many phonons alone, into one final structure, and is the coefficient over √(3kT/m), with the density-of-states mass. It leaves out capture through excited or hydrogen-like states, other vibrations, Auger capture and light, so a real one can be far larger. The carrier is taken to be in its band, though many oxides trap holes by themselves. A host's atom between the sites, with an empty site beside it, has sometimes just swung aside by about 1 Å, with its bonds whole. A small v is a vacancy.", "notes_with_values_in_HSE06_unless_they_name_another_method": ["In this host HSE06 traps a hole with no defect, about 0.13 eV from its band's edge. So a defect binds one only by as much as its level is deeper than that.", "Some of these results are doubtful; see the notes after them."], "band_gap_eV": {"HSE06": 5.66, "DD-r²SCAN": 6.82, "HISS": 6.42, "r²SCAN": 4.67}, "level_above_valence_band_eV": {"HSE06": 0.02, "DD-r²SCAN": 0.72, "HISS": 0.46}, "distance_between_the_minima_u½Å": {"HSE06": 2.67, "DD-r²SCAN": 2.92, "HISS": 2.99}, "longest_move_of_an_atom_Å": {"HSE06": 0.19, "DD-r²SCAN": 0.21, "HISS": 0.22}, "part_of_each_relaxation_energy_from_ions_beyond_the_cell_eV": 0.29, "states": [{"charge": 2, "net_spin_μB": 3, "structure_in_HSE06": "One Zn lies on a 6-fold site of Y, with 4 O at 2.00 to 2.17 Å.", "relaxation_is_a_rough_one_from_an_extended_curve_in": "HSE06, DD-r²SCAN and HISS", "relaxation_energy_eV": {"HSE06": 0.88, "DD-r²SCAN": 1.12, "HISS": 1.23}, "phonon_energy_meV": {"HSE06": 27, "DD-r²SCAN": 30, "HISS": 31}, "Huang_Rhys_factor": {"HSE06": 26.0, "DD-r²SCAN": 31.0, "HISS": 35.0}}, {"charge": 1, "net_spin_μB": 2, "structure_in_HSE06": "One Zn lies on a 6-fold site of Y, with 4 O at 2.00 to 2.17 Å.", "relaxation_energy_eV": {"HSE06": 1.25, "DD-r²SCAN": 1.43, "HISS": 1.5}, "phonon_energy_meV": {"HSE06": 35, "DD-r²SCAN": 36, "HISS": 36}, "Huang_Rhys_factor": {"HSE06": 31.0, "DD-r²SCAN": 36.0, "HISS": 38.0}}], "electron_capture": {"reaction": "Zn_Y(+2) + e⁻ → Zn_Y(+1)", "centre": "attractive", "energy_released_eV": {"HSE06": 5.64, "DD-r²SCAN": 6.1, "HISS": 5.96}, "barrier_rests_on_an_extended_curve_in": "HSE06, DD-r²SCAN and HISS", "barrier_on_the_curves_eV": {"HSE06": "over 2.5", "DD-r²SCAN": "over 2.5", "HISS": "over 2.5"}, "Marcus's_barrier_eV": {"HSE06": "over 2.5", "DD-r²SCAN": "over 2.5", "HISS": "over 2.5"}, "emitted_light_eV": {"HSE06": 4.4, "DD-r²SCAN": 4.66, "HISS": 4.46}, "its_width_at_0_K_eV": {"HSE06": 0.56, "DD-r²SCAN": 0.58, "HISS": 0.58}, "doubts_on_the_cross_section": "In HSE06 the capture releases over three times its relaxation energy, where one vibration gives far too little, and other routes usually take over. An attractive centre often captures much faster through its hydrogen-like states.", "direct_multiphonon_cross_section_at_300_K_cm²": {"HSE06": "under 1e-24", "DD-r²SCAN": "under 1e-24", "HISS": "under 1e-24"}, "in_HSE06": {"coupling_eV_per_u½Å": 0.0078, "coupling_taken_at": "Zn_Y(+2)", "Sommerfeld_factor_at_300_K": 18.0}}, "hole_capture": {"reaction": "Zn_Y(+1) + h⁺ → Zn_Y(+2)", "centre": "repulsive", "energy_released_eV": {"HSE06": 0.02, "DD-r²SCAN": 0.72, "HISS": 0.46}, "barrier_rests_on_an_extended_curve_in": "HSE06 and DD-r²SCAN", "barrier_on_the_curves_eV": {"DD-r²SCAN": 0.05}, "Marcus's_barrier_eV": {"HSE06": 0.26, "DD-r²SCAN": 0.06, "HISS": 0.15}, "absorbed_light_that_frees_the_carrier_eV": {"HSE06": 1.26, "DD-r²SCAN": 2.15, "HISS": 1.96}, "direct_multiphonon_cross_section_at_300_K_cm²": {"HSE06": 2.7e-22, "DD-r²SCAN": 7.2e-19, "HISS": 1.4e-20}, "its_range_among_the_hybrids_in_decades": 3.4, "in_HSE06": {"coupling_eV_per_u½Å": 0.019, "coupling_taken_at": "Zn_Y(+2)", "Sommerfeld_factor_at_300_K": 0.00023, "coefficient_at_300_K_cm³_per_s": 1.9e-15, "cross_section_cm²": {"150 K": "under 1e-24", "450 K": 1e-20}, "its_activation_energy_near_300_K_eV": 0.26}}, "agreement_between_methods": {"the_level_lies": {"in the gap's lower half": "HSE06, DD-r²SCAN and HISS"}, "the_lower_barrier_on_the_curves_is": {"the hole's": "HSE06, DD-r²SCAN and HISS"}, "the_electron's_capture_is": {"inverted": "HSE06, DD-r²SCAN and HISS"}, "the_hole's_capture_is": {"not inverted": "HSE06, DD-r²SCAN and HISS"}, "range_of_λ_among_the_hybrids_as_percent_of_its_mean": 25}, "atoms_in_HSE06": {"orbital_that_takes_the_carrier": "By Löwdin's projections at x = 0.5 and one k-point, which can make like atoms differ, it has 48% on O9 (mostly p), 11% on O12 (mostly p), 7% on O13 (mostly p) and 6% on O7 (mostly p), and 83% on the half of the atoms that is furthest from the defect.", "bonds_and_near_distances_that_change_most_Å_from_+2_to_+1": ["Y1–O9 2.627 → 2.327", "Y3–O9 2.426 → 2.282", "Y1–O10 2.150 → 2.252", "O8–Y2 2.238 → 2.325", "Y3–O11 2.198 → 2.284", "O9–Y4 2.354 → 2.270"], "columns": "atom | place at x = 0, in Å from the defect's middle | move to x = 1, in Å | moments at x = 0 and 1, in μB | Bader charges likewise", "nearest_atoms": ["Zn1 | 0.00 0.00 0.00 | 0.00 0.00 0.00 | 0.01 0.01 | 1.32 1.32", "O1 | -1.24 1.05 1.16 | 0.00 0.00 0.00 | 0.03 0.03 | -1.43 -1.43", "O2 | -1.24 -1.05 -1.17 | 0.00 -0.01 0.00 | 0.02 0.03 | -1.43 -1.43", "O3 | 1.05 -1.26 1.41 | 0.00 0.00 0.01 | 0.08 0.08 | -1.42 -1.42", "O4 | 1.04 1.26 -1.43 | 0.01 -0.01 0.01 | 0.07 0.08 | -1.42 -1.42", "O5 | 1.69 1.72 1.41 | 0.00 0.00 0.00 | 0.78 0.78 | -0.91 -0.91", "O6 | 1.70 -1.73 -1.41 | 0.00 0.00 0.00 | 0.78 0.78 | -0.91 -0.91", "O7 | -4.09 1.12 -4.14 | 0.00 -0.08 0.01 | 0.04 0.00 | -1.47 -1.49", "Y1 | -2.64 2.59 -5.02 | -0.08 0.07 0.06 | 0.01 0.00 | 2.22 2.23", "Y2 | -5.42 2.20 -2.61 | 0.05 0.10 -0.04 | 0.00 0.00 | 2.23 2.23", "Y3 | -2.66 5.38 -2.63 | -0.06 -0.07 -0.03 | 0.00 0.00 | 2.25 2.25", "O8 | -6.64 1.03 -1.15 | 0.01 0.02 -0.01 | 0.00 0.00 | -1.48 -1.49", "O9 | -4.38 3.99 -3.63 | 0.17 -0.06 -0.07 | 0.71 0.00 | -0.98 -1.49", "O10 | -1.66 1.49 -6.59 | -0.01 0.00 0.01 | 0.01 0.00 | -1.47 -1.49", "O11 | -1.22 6.69 -1.61 | -0.01 -0.01 0.00 | 0.00 0.00 | -1.48 -1.49", "O12 | -6.47 3.94 -1.66 | -0.06 0.00 0.05 | 0.10 0.00 | -1.43 -1.49", "O13 | -3.79 3.83 -6.49 | 0.02 -0.02 -0.09 | 0.06 0.00 | -1.46 -1.49", "Y4 | -5.08 5.39 -5.38 | 0.05 -0.09 0.08 | 0.00 0.00 | 2.24 2.23"]}, "curves_in_HSE06": {"columns": "x | Q in u½Å | the cell's energy in eV above its own minimum, of Zn_Y(+2) | of Zn_Y(+1). Brackets mark a point that the curve leaves out, as one charge's electrons are changing their state there or before it, and a dash one that wasn't obtained.", "points": ["-1.87 | -4.98 | 2.605 | –", "-1.38 | -3.70 | 1.405 | –", "-0.92 | -2.47 | 0.610 | –", "-0.49 | -1.32 | 0.169 | (1.713)", "0.00 | 0.00 | 0.000 | 0.953", "0.25 | 0.67 | 0.037 | 0.549", "0.50 | 1.34 | 0.132 | 0.250", "0.75 | 2.00 | (0.228) | 0.064", "1.00 | 2.67 | (0.243) | 0.000", "1.37 | 3.66 | (0.382) | 0.154", "1.73 | 4.61 | (0.827) | 0.622", "2.07 | 5.52 | (1.609) | 1.427", "2.40 | 6.41 | (2.793) | 2.636"]}, "host_crystal": {"primitive_cell_Å": ["5.3045 5.3045 5.3045", "5.3045 -5.3045 -5.3045", "-5.3045 5.3045 -5.3045"], "supercell_matrix": [[-1, 1, 0], [0, -1, 1], [1, 2, 1]], "nearest_image_Å": 15, "means_over_directions_in_r²SCAN": {"optical_permittivity": 3.75, "static_permittivity": 12.8, "mean_longitudinal_optical_phonon_meV": 74}, "masses_of_one_band_and_valley_in_HSE06": {"electron": {"density_of_states": 0.52, "harmonic_mean": 0.52}, "hole": {"density_of_states": 2.9, "harmonic_mean": 2.5}}}, "notes_on_the_results": {"notes_with_values_in_HSE06_unless_they_name_another_method": ["This Zn_Y(+2) lies 0.20 eV above the lowest that was found at that charge, which lies on site 1 of Y's 2 kinds (6 O at a mean 2.28 Å in the crystal). The level between the two charges' lowest states, which needs a change of site, is at 0.21 eV from the valence band's edge.", "The search for starts, in HSE06 or r²SCAN, met a state well under its own lowest Zn_Y(+2), at this charge or another, in which the host had rearranged further or another defect had formed. That state wasn't taken as a start.", "The search for starts, in HSE06 or r²SCAN, met a state well under its own lowest Zn_Y(+1), at this charge or another, in which the host had rearranged further or another defect had formed. That state wasn't taken as a start.", "In r²SCAN a carrier spread over the cell on relaxing, so there are no values.", "With no defect, this host traps two holes in HSE06 as an O–O bond, and this level is little deeper than that, if at all. "]}, "run_times": ["HSE06 relaxation and search for lower electronic states in our DFT code, 4 runs (160 atoms): 34 to 67 s each on one H100.", "HSE06 in our DFT code: both charges' relaxations, the points of both curves, and the searches for lower electronic states (160 atoms): 300 s on one H100.", "HSE06 relaxation of the perfect supercell, and band edges in the primitive cell, in our DFT code (160 atoms): 20 s on one H200.", "HSE06 electron–phonon couplings with the band edges in our DFT code (160 atoms): 229 s on one H100.", "DD-r²SCAN in our DFT code: both charges' relaxations, the points of both curves, and the searches for lower electronic states (160 atoms): 407 s on one H100.", "DD-r²SCAN relaxation of the perfect supercell, and band edges in the primitive cell, in our DFT code (160 atoms): 20 s on one H200.", "HISS in our DFT code: both charges' relaxations, the points of both curves, and the searches for lower electronic states (160 atoms): 387 s on one H100.", "HISS relaxation of the perfect supercell, and band edges in the primitive cell, in our DFT code (160 atoms): 37 s on one H200.", "r²SCAN in our DFT code: both charges' relaxations, the points of both curves, and the searches for lower electronic states (160 atoms): 1,383 s on 32 vCPUs (AMD EPYC 9755).", "r²SCAN relaxation of the perfect supercell, and band edges in the primitive cell, in our DFT code (160 atoms): 18 s on 32 vCPUs (AMD EPYC)."]}